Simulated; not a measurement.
{"formula": "NdCuSn", "space_group": "P6_3mc", "property": "Bader charges", "method": {"name": "r²SCAN, with Bader's analysis of the density", "program": "our DFT code", "known_error": "In our tests on ten compounds of lanthanides with 4f in the core, our DFT code's charge on the lanthanide was 0.03 to 0.08 e higher than VASP's, and no other element's differed by more."}, "notes": ["A Bader charge is not an oxidation state: in a salt it's usually smaller, and in an alloy it also counts how the atoms share the space.", "Our own script averages the atoms' charges, and gives any maximum of the density on a bond between two like atoms of a non-metal or metalloid to those atoms.", "Electrons between the atoms, as in an electride, count as an atom's unless the density has a maximum there.", "The values leave out spin–orbit coupling.", "The remaining notes are on the crystal's structure and ground state.", "Nd is calculated as trivalent, with its 4f electrons held in the core, so their moment and levels are left out. Its PAW file is pslibrary's, regenerated with an added f projector that was set by agreement with VASP.", "The ground state's values with spin–orbit coupling are our DFT code's without it, plus the changes that VASP finds in r²SCAN, since our DFT code can't add it with our PAW files that hold 4f electrons in the core."], "values": {"mean_charges_e": {"Nd": 1.47, "Cu": -0.55, "Sn": -0.92}, "mean_basin_volumes_Å3": {"Nd": 20.9, "Cu": 19.0, "Sn": 29.8}}, "structure": {"cell": {"a": 4.577, "c": 7.684}, "sites": [["Nd", "2a", 0, 0, 0], ["Cu", "2b", "1/3", "2/3", 0.1933], ["Sn", "2b", "1/3", "2/3", 0.7673]], "relaxed_in": "r²SCAN", "starting_structure": "a calculated one from the Materials Project"}, "ground_state": {"method": "r²SCAN", "program": "our DFT code", "energy_above_hull_meV_per_atom": 0, "magnetic_order_without_4f_moments": "none"}, "run_times": {"this_property": ["Our DFT code, r²SCAN single point with Bader charges (6 atoms, 847 k-points): 24 s on 4 vCPUs (AMD EPYC)."]}}